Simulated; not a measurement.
{"title": "H* + H* → H₂(g), with both atoms from the first of two neighbouring top atoms that aren't dimerised (GeH–H and GeH–H) on H-covered Ge(001)-2×1, strained by −1.5% in its plane", "sort": "recombinative desorption", "process": "epitaxy on Ge from the vapour, or its doping, pretreatment or contamination", "equation": "H* + H* → H₂(g)", "surface": "H-covered Ge(001)-2×1, strained by −1.5% in its plane: rows of dimers, of which one in eight is opened into two units like those of the dihydride. Each dangling bond bears H. The site is two neighbouring top atoms that aren't dimerised (Ge and Ge), which each bear H. Each also has an outer H. In this step both atoms leave the first. A later move of H from the second, which would give a monohydride dimer, wasn't sought. In the equation, * marks a group on the surface.", "series": [{"series": "recombinative desorption, as the site changes (reaction: H* + H* → H₂(g); crystal: Ge; face: (001)-2×1; cover of the other sites: H; strain: strained by −1.5% in its plane)", "what_changes": "the site", "here": "with both atoms from the first of two neighbouring top atoms that aren't dimerised (GeH–H and GeH–H)"}, {"series": "recombinative desorption, as the strain changes (reaction: H* + H* → H₂(g); crystal: Ge; face: (001)-2×1; cover of the other sites: H; with both atoms from the first of two neighbouring top atoms that aren't dimerised (GeH–H and GeH–H))", "what_changes": "the strain", "here": "strained by −1.5% in its plane"}, {"series": "recombinative desorption, as the crystal changes (reaction: H* + H* → H₂(g); face: (001)-2×1; cover of the other sites: H; site: two neighbouring top atoms that aren't dimerised, of which only the first reacts; strain: strained by −1.5% in its plane)", "what_changes": "the crystal", "here": "Ge, with both atoms from the first of two neighbouring top atoms that aren't dimerised (GeH–H and GeH–H)"}, {"series": "recombinative desorption, as the reaction changes (crystal: Ge; face: (001)-2×1; cover of the other sites: H; site: two neighbouring top atoms that aren't dimerised, of which only the first reacts; strain: strained by −1.5% in its plane)", "what_changes": "the reaction", "here": "H* + H* → H₂(g), with both atoms from the first of two neighbouring top atoms that aren't dimerised (GeH–H and GeH–H)"}], "method": {"slab": "The slab has 7 atomic layers, and was built, before its strain, at the bulk's r²SCAN+rVV10 lattice constants. Its lowest two layers are held, as is the underside's ending of H. The top's reconstruction and cover were chosen, and weren't tested against others. For this record DFT relaxed all but the 64 held atoms of the slab's 162 (Ge₁₁₂H₅₀), in a periodic cell of 15.76 by 15.76 Å at 90° (2.48 nm²) that is 25 Å high.", "dft": "Plane-wave PAW DFT in our DFT code, with a cutoff of 510 eV (around which the plane waves fade out), the single k-point (0.25, 0.25), Gaussian smearing of 0.02 eV and a dipole correction. Each gas is one molecule in a box, at the same cutoff. Structures were converged on r²SCAN+rVV10's own forces, to 0.03 eV/Å unless a doubt says otherwise, by our optimiser, in which a learned potential only chooses the next point. Each energy is then a single point with a search for lower electronic states, magnetic ones included. The values in HSE06-D3(BJ), rev-vdW-DF2, RPBE and ωB97M-V are such single points on r²SCAN+rVV10's structures, and not those methods' own minima or saddles. RPBE has no dispersion term, so can put a state that dispersion binds, as it does a large adsorbed molecule, far too high.", "search": "Paths were searched with the potential PET-MAD (PET-MAD-S 1.6, learned from r²SCAN without spin), with D3(BJ) added. From 1 choice of reacting atoms it relaxed 105 poses with the bonds half made, tried to climb from 11 of them to saddles, and drove the bonds from 10 other starts, and found 19 paths, repeats included. 3 of the lowest paths were then tried in DFT. The record gives one that runs downhill from the gas if there is one, and otherwise the lowest, preferring those without side reactions. Each saddle has a negative curvature in DFT, and was followed down on both sides. A lower path, or another reaction altogether, may exist.", "clusters": "A value “on a cluster” is the slab's in ωB97M-V, plus the named method's less ωB97M-V's on H12Ge4, which is cut from each structure around the reacting atoms, with H on its 8 cut bonds. A gas is its own cluster. Those runs are our DFT code's, all-electron and scalar-relativistic, with the functionals in x2c-TZVPPall with added diffuse functions, and with no counterpoise correction. CCSD(T) is on restricted Hartree–Fock orbitals, with a frozen core and frozen natural orbitals, in x2c-TZVPPall, and MP2 adds the step to x2c-QZVPPall with diffuse functions, without extrapolating. Whatever the cluster leaves out, such as most of a molecule's binding by dispersion, stays the hybrid's. As a test of the cut, the change from r²SCAN+rVV10 to ωB97M-V in the barrier differs by 0.02 eV between cluster and slab, or 1% of that value.", "zero_point_terms": "They are harmonic, from the vibrations of 5 atoms at and around the reacting bonds, with all the others held. Each is for r²SCAN+rVV10's own states, and needn't suit a method whose value is between others.", "warnings": "The optimiser's points go through the program's interface for dynamics, which can warn of a trajectory's energy whenever the search jumps to an unrelated structure. A real change of electronic state at a given structure shows against its single point, and is then listed as a doubt."}, "known_errors": ["This sort of step missed our check against measurements. Against 6 measured barriers to the desorption of H₂ from Si, Ge and diamond, and of HCl and HBr from Ge, with zero-point terms added and the lowest of our mechanisms for each, r²SCAN+rVV10 was off by 0.33 eV on average (15% of their mean size), and too high in 4. On the same structures the error was 0.34 eV (15%) in HSE06-D3(BJ), 0.43 eV (19%) in rev-vdW-DF2, 0.49 eV (21%) in RPBE. Of 8 differences over 0.3 eV between those cases, r²SCAN+rVV10 had the right sign in 8, and was off by 0.63 eV (39%) on average. Most of the references rest on desorption peaks with an assumed prefactor, and are uncertain by about 15%. The largest misses, on diamond, are each for one mechanism. ", "In 94 random steps of this kind, a second search with two to four times the tries found a path more than 0.1 eV lower, or one with no barrier, in 6, where barriers averaged 1.0 eV. Six slower ones hadn't ended, and neither search can find a mechanism that wasn't among its routes.", "On our structures, mostly of non-metals, VASP's single points repeated 133 of r²SCAN+rVV10's barriers to 0.008 eV on average (1% of their mean size), and 159 reaction energies to 0.012 eV (1%). A finer k-mesh moved such values by under 0.01 eV on average (under 1%), and by 0.17 eV at most.", "Energies are electronic ones, extrapolated to no smearing, with no zero-point, thermal or entropy terms and no spin–orbit coupling. They hold for this slab and coverage, and the slab's size wasn't varied for this case."], "doubts": ["Some of these results are doubtful; see the notes after them."], "reacting_bonds": {"site_and_mechanism": "both atoms leave one Ge atom", "bonds_to_form": ["H145–H161"], "bonds_to_break": ["Ge11–H145", "Ge11–H161"]}, "outcome": "One saddle was found on the path.", "values": [{"quantity": "barrier", "definition": "The energy of the saddle less that of the surface before the step.", "eV": {"r²SCAN+rVV10": 1.66, "CCSD(T) on a cluster": 1.83, "HSE06-D3(BJ)": 1.73, "rev-vdW-DF2": 1.49, "RPBE": 1.55, "ωB97M-V": 1.83}, "agreement": "The slab's 4 methods with dispersion span 0.34 eV, or 20% of r²SCAN+rVV10's value.", "zero_point_term_to_add_eV": {"r²SCAN+rVV10": -0.11}}, {"quantity": "reverse barrier", "definition": "The energy of the saddle less that of the path's end.", "eV": {"r²SCAN+rVV10": 0.62, "CCSD(T) on a cluster": 0.6, "HSE06-D3(BJ)": 0.73, "rev-vdW-DF2": 0.75, "RPBE": 0.74, "ωB97M-V": 0.65}, "agreement": "The slab's 4 methods with dispersion span 0.13 eV, or 21% of r²SCAN+rVV10's value.", "zero_point_term_to_add_eV": {"r²SCAN+rVV10": -0.07}}, {"quantity": "reaction energy", "definition": "The energy of the products apart less that of the surface before the step. It's negative where the step releases energy. The surface after was relaxed from this path's end, and may not be in its lowest form.", "eV": {"r²SCAN+rVV10": 0.88, "CCSD(T) on a cluster": 1.12, "HSE06-D3(BJ)": 0.92, "rev-vdW-DF2": 0.54, "RPBE": 0.4, "ωB97M-V": 1.09}, "agreement": "The slab's 4 methods with dispersion agree on the sign, and span 0.55 eV, or 63% of r²SCAN+rVV10's value. RPBE, without dispersion, has the same sign as r²SCAN+rVV10.", "zero_point_term_to_add_eV": {"r²SCAN+rVV10": -0.13}}, {"quantity": "reaction energy before anything leaves", "definition": "The energy of the path's end less that of the surface before the step.", "eV": {"r²SCAN+rVV10": 1.04, "CCSD(T) on a cluster": 1.24, "HSE06-D3(BJ)": 1.01, "rev-vdW-DF2": 0.74, "RPBE": 0.81, "ωB97M-V": 1.18}, "agreement": "The slab's 4 methods with dispersion agree on the sign, and span 0.44 eV, or 42% of r²SCAN+rVV10's value. RPBE, without dispersion, has the same sign as r²SCAN+rVV10.", "zero_point_term_to_add_eV": {"r²SCAN+rVV10": -0.05}}, {"quantity": "desorption energy of what leaves", "definition": "The energy of the products apart less that of the path's end. It includes the surface's relaxation afterwards, and no barrier to it was searched for.", "eV": {"r²SCAN+rVV10": -0.15, "CCSD(T) on a cluster": -0.12, "HSE06-D3(BJ)": -0.08, "rev-vdW-DF2": -0.2, "RPBE": -0.42, "ωB97M-V": -0.09}, "agreement": "The slab's 4 methods with dispersion agree on the sign, and span 0.12 eV, or 80% of r²SCAN+rVV10's value. RPBE, without dispersion, has the same sign as r²SCAN+rVV10.", "zero_point_term_to_add_eV": {"r²SCAN+rVV10": -0.08}}], "rate_constants": {"about": "log₁₀ of rates in s⁻¹ over one saddle at one site, by harmonic transition-state theory. Each takes its method's energies, and r²SCAN+rVV10's quantum vibrations of the atoms that the zero-point terms cover, with those under 50 cm⁻¹ raised to that. The spread is that of the methods with dispersion. It isn't the whole error, since tunnelling, other paths, anharmonic motion and the other atoms' entropy are left out. None is given where a barrier is too low for the theory, or from a molecule that the method binds by under 3kT. They haven't been checked against measurements, and aren't rates of growth or etching.", "tables": [{"of": "From the surface before the step over the saddle.", "rates": [{"celsius": 300, "log10_per_second": {"r²SCAN+rVV10": -0.3, "CCSD(T) on a cluster": -1.8, "HSE06-D3(BJ)": -0.9, "rev-vdW-DF2": 1.2, "RPBE": 0.7, "ωB97M-V": -1.8}, "spread_in_decades": 3.0}, {"celsius": 400, "log10_per_second": {"r²SCAN+rVV10": 1.8, "CCSD(T) on a cluster": 0.5, "HSE06-D3(BJ)": 1.3, "rev-vdW-DF2": 3.1, "RPBE": 2.6, "ωB97M-V": 0.5}, "spread_in_decades": 2.6}, {"celsius": 500, "log10_per_second": {"r²SCAN+rVV10": 3.3, "CCSD(T) on a cluster": 2.2, "HSE06-D3(BJ)": 2.9, "rev-vdW-DF2": 4.4, "RPBE": 4.1, "ωB97M-V": 2.2}, "spread_in_decades": 2.2}]}]}, "states": {"about": "All of these are r²SCAN+rVV10's, unless a key names another method. An atom's number is its place in the cell, and a bonded neighbour is any atom within about 1.3 times the sum of the covalent radii, which at a saddle can be a mere contact. Energies count from the surface before the step, with any arriving gas far away. An imaginary wavenumber is from DFT's curvature along a direction that the optimiser's model gave, so its size is a lower limit. Stiff vibrations are the harmonic ones above 1300 cm⁻¹, of the atoms around the reacting bonds alone. Bader's charges are left out where their basins were doubtful, and on a slab with covalent bonds between like atoms, where their signs can mislead. Löwdin's are on another scale, and are too positive by the electrons that their orbitals miss, as their mean shows. A slab's gap and edges are those of the whole thin slab at its k-points, surface states and underside included, so they aren't the material's own. Those points omit Γ, so they can overstate even the slab's gap, and serve only to compare states. Where a molecule has no bound empty level, its LUMO is a state of its box. The dipole is the whole cell's, and is positive where its positive end is on top.", "in_order": [{"state": "the surface before the step", "is": "a minimum", "energy_eV": 0.0, "lengths_Å": {"H145–H161": 2.47, "Ge11–H145": 1.54, "Ge11–H161": 1.53}, "stiff_vibrations_per_cm": [2069, 2102], "bonded_neighbours_Å": {"Ge11": "H161 1.53, H145 1.54, Ge23 2.42, Ge27 2.42", "H145": "Ge11 1.54", "H161": "Ge11 1.53"}, "loewdin_charges_e": {"Ge11": 0.17, "H145": -0.04, "H161": -0.03, "mean of all atoms": 0.03}, "gap_eV": {"r²SCAN+rVV10": 1.84, "HSE06-D3(BJ)": 2.24}, "band_edges_from_the_vacuum_eV": {"r²SCAN+rVV10": {"highest_filled": -5.04, "lowest_empty": -3.2}, "HSE06-D3(BJ)": {"highest_filled": -5.22, "lowest_empty": -2.98}}, "dipole_e_Å": 0.22}, {"state": "the path's start", "is": "a minimum", "energy_eV": 0.0, "lengths_Å": {"H145–H161": 2.47, "Ge11–H145": 1.54, "Ge11–H161": 1.53}}, {"state": "the saddle", "is": "a saddle", "energy_eV": 1.66, "lengths_Å": {"H145–H161": 1.24, "Ge11–H145": 1.71, "Ge11–H161": 1.6}, "angles_deg": {"Ge11–H145–H161": 63, "Ge11–H161–H145": 73}, "imaginary_wavenumber_per_cm": 1126, "stiff_vibrations_per_cm": [1532, 1859], "bonded_neighbours_Å": {"Ge11": "H161 1.60, H145 1.71, Ge27 2.46, Ge23 2.46", "H145": "Ge11 1.71", "H161": "Ge11 1.60"}, "loewdin_charges_e": {"Ge11": -0.05, "H145": 0.07, "H161": 0.07, "mean of all atoms": 0.03}, "gap_eV": {"r²SCAN+rVV10": 1.83, "HSE06-D3(BJ)": 2.23}, "dipole_e_Å": 0.22}, {"state": "the path's end", "is": "a minimum", "energy_eV": 1.04, "lengths_Å": {"H145–H161": 0.76, "Ge11–H145": 2.48, "Ge11–H161": 2.26}, "stiff_vibrations_per_cm": [4121], "bonded_neighbours_Å": {"Ge11": "H162 1.87, Ge23 2.51, Ge27 2.51", "H145": "H161 0.76", "H161": "H145 0.76"}, "loewdin_charges_e": {"Ge11": 0.06, "H145": 0.04, "H161": 0.07, "mean of all atoms": 0.03}, "gap_eV": {"r²SCAN+rVV10": 1.79, "HSE06-D3(BJ)": 2.19}, "dipole_e_Å": 0.23, "other_bonds_since_the_reactants": "Ge11–H162 formed"}, {"state": "the surface after the step", "is": "a minimum", "bonded_neighbours_Å": {"Ge11": "H162 1.82, Ge27 2.49, Ge23 2.49"}, "loewdin_charges_e": {"Ge11": 0.05, "mean of all atoms": 0.03}, "gap_eV": {"r²SCAN+rVV10": 1.45, "HSE06-D3(BJ)": 1.89}, "band_edges_from_the_vacuum_eV": {"r²SCAN+rVV10": {"highest_filled": -5.03, "lowest_empty": -3.58}, "HSE06-D3(BJ)": {"highest_filled": -5.2, "lowest_empty": -3.31}}, "dipole_e_Å": 0.19, "other_bonds_since_the_reactants": "Ge11–H162 formed"}, {"state": "the leaving gas", "is": "a molecule of H₂", "lengths_Å": {"H145–H161": 0.74}, "stiff_vibrations_per_cm": [4431], "bonded_neighbours_Å": {"H145": "H161 0.74", "H161": "H145 0.74"}, "loewdin_charges_e": {"H145": 0.04, "H161": 0.04, "mean of all atoms": 0.04}, "homo_lumo_gap_eV": {"r²SCAN+rVV10": 10.91, "HSE06-D3(BJ)": 11.49}}]}, "structures": {"about": "Positions in Å of the reacting groups and the atoms that hold them, with the vacuum along +z. The slab is periodic in its plane, so two bonded atoms may be printed a cell apart. The minima and saddles are r²SCAN+rVV10's.", "the path's start": "Ge11 7.73 7.88 15.55; Ge23 7.94 5.91 14.16; Ge27 7.94 9.85 14.16; H145 6.32 7.88 16.14; H161 8.72 7.88 16.72; H162 10.97 7.88 16.72", "the saddle": "Ge11 8.08 7.88 15.63; Ge23 7.93 5.90 14.18; Ge27 7.93 9.86 14.18; H145 6.40 7.88 15.32; H161 6.75 7.88 16.52; H162 10.95 7.88 16.72", "the path's end": "Ge11 8.23 7.88 15.91; Ge23 7.99 6.02 14.24; Ge27 7.99 9.74 14.24; H145 5.76 7.89 15.65; H161 6.01 7.88 16.37; H162 10.09 7.88 15.94"}, "notes_on_the_results": {"doubts": ["The products apart lie below the path's end, so the surface or the molecule has rearranged, and the desorption energy is no plain binding energy."]}, "run_times": ["relaxations with the learned potential PET-MAD and D3(BJ) (162 atoms): 23 s on 8 vCPUs (Intel Xeon).", "search for the step's paths with the learned potential PET-MAD and D3(BJ) (162 atoms): 4,057 s on 16 vCPUs (AMD EPYC).", "r²SCAN+rVV10 relaxation in our DFT code, with the learned potential PET-MAD choosing the steps, 2 runs (160 to 162 atoms): 93 to 134 s each on 16 vCPUs (AMD EPYC).", "r²SCAN+rVV10 single point in our DFT code, with a search for lower electronic states, 6 runs (160 to 162 atoms): 182 to 1,426 s each on 16 vCPUs (AMD EPYC).", "r²SCAN+rVV10 search for saddles and their ends in our DFT code, with the learned potential PET-MAD choosing the steps (162 atoms): 1,693 s on 16 vCPUs (AMD EPYC).", "r²SCAN+rVV10 relaxation of a molecule in our DFT code, with the learned potential PET-MAD choosing the steps (2 atoms): 27 s on 8 vCPUs (Intel Xeon).", "r²SCAN+rVV10 single point of a molecule in our DFT code, with a search for lower electronic states (2 atoms): 27 s on 8 vCPUs (Intel Xeon).", "rev-vdW-DF2 single point of a molecule in our DFT code, with a search for lower electronic states (2 atoms): 14 s on 8 vCPUs (Intel Xeon).", "RPBE single point of a molecule in our DFT code, with a search for lower electronic states (2 atoms): 9 s on 8 vCPUs (Intel Xeon).", "HSE06-D3(BJ) single point of a molecule in our DFT code, with a search for lower electronic states (2 atoms): 14 s on 8 vCPUs (Intel Xeon).", "ωB97M-V single point of a molecule in our DFT code, with a search for lower electronic states (2 atoms): 45 s on 8 vCPUs (Intel Xeon).", "rev-vdW-DF2 single point in our DFT code, with a search for lower electronic states (162 atoms): 152 s on 16 vCPUs (AMD EPYC).", "RPBE single point in our DFT code, with a search for lower electronic states (162 atoms): 159 s on 16 vCPUs (AMD EPYC).", "HSE06-D3(BJ) single point in our DFT code, with a search for lower electronic states (162 atoms): 34 s on one H200.", "ωB97M-V single point in our DFT code, with a search for lower electronic states (162 atoms): 102 s on one H200.", "rev-vdW-DF2 single points on 3 structures in our DFT code, with a search for lower electronic states (162 atoms): 407 s on 16 vCPUs (AMD EPYC).", "RPBE single points on 3 structures in our DFT code, with a search for lower electronic states (162 atoms): 560 s on 16 vCPUs (AMD EPYC).", "HSE06-D3(BJ) single points on 3 structures in our DFT code, with a search for lower electronic states (162 atoms): 100 s on one H200.", "ωB97M-V single points on 3 structures in our DFT code, with a search for lower electronic states (162 atoms): 321 s on one H200.", "r²SCAN+rVV10 force constants by finite differences in our DFT code, 4 runs (160 to 162 atoms): 420 to 744 s each on 16 vCPUs (AMD EPYC).", "r²SCAN+rVV10 force constants by finite differences in our DFT code (2 atoms): 35 s on 8 vCPUs (Intel Xeon).", "single points of a molecule or a capped cluster in HSE06-D3(BJ), ωB97M-V, r²SCAN+rVV10, in a triple-zeta basis, in our DFT code, 5 runs (2 to 16 atoms): 4 to 12 s each on 8 vCPUs (AMD EPYC).", "CCSD(T) of a molecule or a capped cluster in a triple-zeta basis, with MP2 in a quadruple-zeta one, in our DFT code, 4 runs (14 to 16 atoms): 35 to 71 s each on 16 vCPUs (AMD EPYC, Intel Xeon).", "CCSD(T) of a molecule or a capped cluster in a triple-zeta basis, with MP2 in a quadruple-zeta one, in our DFT code (2 atoms): 5 s on 8 vCPUs (AMD EPYC)."]}